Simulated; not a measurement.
{"material": "A free film of wurtzite (P6₃mc) ZnO with (10-10) faces, 6 layers of cations thick, in a 2×1 cell, at its crystal's own lattice, with 1 × (O replaced by 2 F) on each face of the cell", "series": ["A free film of wurtzite (P6₃mc) ZnO with (10-10) faces, 6 layers of cations thick, in a 2×1 cell, at its crystal's own lattice, with both faces ended alike. What changes is the ending.", "A free film of wurtzite (P6₃mc) ZnO with (10-10) faces, 6 layers of cations thick, in a 2×1 cell, at its crystal's own lattice, with n × (O replaced by 2 F) on each face of the cell. What changes is the number n."], "method": "Plane-wave PAW DFT in VASP 6.6.1, with static nuclei and a 600 eV cutoff, on a neutral periodic film of Zn24O22F4 with 14 Å of vacuum and a dipole correction. It was cut from the crystal's r²SCAN+rVV10 structure (indexed on a cell of 3.231, 3.231 and 5.200 Å at 90.0°, 90.0° and 120.0°), with a face of 6.461 × 5.200 Å at 90.0°. Energies are on a 3×2 k-mesh that is shifted off Γ. Levels are on a 3×4 one with Γ, which can miss a band's edge, and so are HSE06's energies, as differences from r²SCAN+rVV10's. One-shot HSE06 is HSE06's energy and levels on r²SCAN+rVV10's orbitals, without self-consistency. There is no vibrational energy, substrate or electrode. The learned potential PET-MAD, with an electrostatic term of ours, relaxed 572 arrangements of a face on 2 cuts of the crystal, with the inside held, and then 33 whole films. With its steps, r²SCAN+rVV10 relaxed 1 structure. No larger cell was searched, and no other phase unless the film fell into it. Its cations were cut only as they can be in the face's smallest cell. Every atom was free, with no symmetry. The other functionals' values are single points on that structure and on its crystal's. By our own marks, a film keeps its phase if at most a twentieth of its middle layers' bonds break, as few are new, and as vectors they lie within 0.28 Å of the crystal's on average. A bond that moves by over 1.2 Å counts as broken.", "known_errors": ["We have no measured energy for this sort of ending.", "The crystals' ionisation energies in HSE06, one-shot or self-consistent, against 9 from photoemission on oxides and GaN: 7% off on average (our mark is 10%), and 3 are too large in size; the changes between them are 71% off (mark 50%), and 24 of 27 go the right way. This missed our marks.", "A search with twice the effort, from another seed, found a lower form, by over 0.02 J/m², in 3 of 34 films with an ending or moved ions that keep their phase. The largest gain was 0.09 J/m², or 8% of their mean surface energy.", "The records give the forms so found, but a film with no such start may have missed as much.", "In PBEsol, Quantum ESPRESSO's energies for each area differ from VASP's by 1.1% on average, in 82 of our bare films.", "On average over the 27 of our bare ZnO films that had both, one-shot HSE06 differs from self-consistent HSE06 by 0.4% in the energy for each area, +0.32 eV (+5.0%) in the ionisation energy and +0.09 eV (+3.4%) in the gap."], "thickness_at_the_crystal's_density_nm": 1.68, "r²SCAN+rVV10_phase": "Of the 48 bonds that its middle has as cut, it has broken 0, and it has made 0 new. As vectors they lie 0.06 Å from the crystal's. The coordination there is 4.0. So it keeps its phase.", "energies": {"about": "The film's energy over that of its crystal and the gases, for the area of its two faces, so it's their mean. The cell takes up 4 HF and gives off 2 H2O, as free molecules at 0 K.", "surface_energy_J_per_m2": {"r²SCAN+rVV10": 0.479, "r²SCAN": 0.32, "PBEsol": 0.372, "LDA": 0.446, "one-shot HSE06": 0.264, "spread_as_percent_of_the_main_value": 45}, "the_compound's_usual_phase": "wurtzite (P6₃mc)", "the_film's_energy_over_that_phase's_crystal_and_the_gases_meV_per_cation": {"r²SCAN+rVV10": 83.6, "r²SCAN": 56.0, "PBEsol": 65.0, "LDA": 77.9, "one-shot HSE06": 46.2}, "coverage": "2.98 × (O replaced by 2 F) per nm²", "energy_of_the_change_from_the_bare_film_eV": {"for": "each (O replaced by 2 F)", "r²SCAN+rVV10": -1.707, "r²SCAN": -1.671, "PBEsol": -1.317, "LDA": -1.443, "one-shot HSE06": -1.561, "methods_agree_on_the_sign": "yes"}}, "r²SCAN+rVV10_stress": {"about": "The film's stress beyond its crystal's, as the mean of its two faces. It's positive where a face would shrink, and x is along the cell's first axis.", "surface_stress_N_per_m": {"xx": 1.13, "yy": -0.01, "xy": 0.03}}, "r²SCAN+rVV10_polarisation": {"cations'_mean_shift_against_the_anions_along_x_y_and_the_normal_A": {"in_the_crystal": [0.0, 0.624, 0.0], "in_the_film's_middle": [0.0, 0.625, 0.0]}, "about_that_shift": "The film's is the crystal's, plus the mean change in each middle cation's offset from the centre of the 5 anions that are its nearest in the unstrained crystal.", "that_shift_in_the_middle_along_the_crystal's_as_percent_of_it": 100}, "levels_eV": {"the_top's_vacuum_over_the_bottom's": {"r²SCAN+rVV10": -0.01, "r²SCAN": -0.01, "PBEsol": -0.01, "LDA": -0.01}, "about_the_edges": "Against the vacuum beside each face. The film's own edges are its last filled and first empty levels, wherever in the film they lie. The crystal's edges are those of the bulk, placed by the mean potential at the middle layers' cations, so they leave out surface states and confinement.", "the_film's_own_edges": {"r²SCAN+rVV10": {"top": {"ionisation_energy": 7.11, "electron_affinity": 5.63}, "bottom": {"ionisation_energy": 7.13, "electron_affinity": 5.64}, "gap": 1.49}, "one-shot HSE06": {"top": {"ionisation_energy": 8.18, "electron_affinity": 5.34}, "bottom": {"ionisation_energy": 8.19, "electron_affinity": 5.35}, "gap": 2.84}}, "the_crystal's_edges": {"r²SCAN+rVV10": {"top": {"ionisation_energy": 7.06, "electron_affinity": 5.87}, "bottom": {"ionisation_energy": 7.07, "electron_affinity": 5.88}, "gap": 1.19}, "one-shot HSE06": {"top": {"ionisation_energy": 8.12, "electron_affinity": 5.54}, "bottom": {"ionisation_energy": 8.13, "electron_affinity": 5.55}, "gap": 2.58}}, "change_in_the_crystal's_ionisation_energy_from_the_bare_film_as_the_faces'_mean": {"r²SCAN+rVV10": 0.8, "one-shot HSE06": 0.8, "methods_agree_on_the_sign": "yes"}}, "r²SCAN+rVV10_structure": {"about": "Coordinations are Hoppe's effective ones, with their weighted bond lengths. An anion's charge is Bader's, with its hydrogens'. A face's anions are those down to 1.2 Å under its outer layer of cations.", "space_group_within_0.05_A": "Pc", "its_cut_leaves_two_like_faces": true, "the_crystal": {"coordination": 4.0, "bond_A": 1.969, "bader_charge_e": 1.27, "anions": ["4 O on 4 cations at 1.97 Å, -1.27 e"]}, "layers_of_cations_from_the_top": {"coordination": [3.9, 4.0, 4.0, 4.0, 4.0, 3.9], "bond_A": [1.961, 1.971, 1.969, 1.969, 1.971, 1.961], "bader_charge_e": [1.31, 1.27, 1.27, 1.27, 1.27, 1.31]}, "spacings_between_them_A": [2.809, 2.794, 2.798, 2.794, 2.81], "their_changes_from_the_crystal's_percent": [0.4, -0.1, 0.0, -0.1, 0.4], "each_face's_anions_and_any_foreign_ones_inside": {"top": ["1 F on 2 cations at 1.98 Å, -0.73 e", "1 F on 3 cations at 2.05 Å, -0.78 e", "1 O on 3 cations at 1.88 Å, -1.22 e", "2 O on 4 cations at 1.98 Å, -1.25 e"], "bottom": ["1 F on 2 cations at 1.98 Å, -0.73 e", "1 F on 3 cations at 2.05 Å, -0.78 e", "1 O on 3 cations at 1.88 Å, -1.22 e", "2 O on 4 cations at 1.98 Å, -1.25 e"]}, "cell_A": [[6.461, 0.0, 0.0], [0.0, 5.2, 0.0], [0.0, 0.0, 31.7]], "fractional_positions": {"F": "0.2731 0.4604 0.7788; 0.4982 0.8594 0.7284; 0.9975 0.3623 0.2716; 0.7723 0.9639 0.2212", "Zn": "0.0326 0.5012 0.7373; 0.4841 0.4641 0.7363; 0.7713 0.0009 0.7074; 0.2270 0.9904 0.7027; 0.7515 0.4966 0.6517; 0.2517 0.4956 0.6429; 0.5057 0.9973 0.6176; 0.9950 0.9957 0.6170; 0.9959 0.4961 0.5592; 0.5061 0.4969 0.5591; 0.2513 0.9966 0.5305; 0.7504 0.9963 0.5279; 0.2502 0.4963 0.4722; 0.7511 0.4966 0.4696; 0.0059 0.9969 0.4409; 0.4957 0.9960 0.4409; 0.4944 0.4958 0.3830; 0.0051 0.4975 0.3825; 0.7512 0.9963 0.3572; 0.2510 0.9974 0.3483; 0.7263 0.4932 0.2973; 0.2706 0.5033 0.2927; 0.9835 0.9675 0.2637; 0.5319 0.0041 0.2628", "O": "0.0038 0.8635 0.7346; 0.7522 0.3785 0.7135; 0.2527 0.3600 0.6996; 0.7500 0.8766 0.6487; 0.2508 0.8728 0.6440; 0.9904 0.3757 0.6181; 0.5127 0.3768 0.6180; 0.5044 0.8766 0.5586; 0.9974 0.8759 0.5583; 0.2510 0.3769 0.5311; 0.7510 0.3758 0.5283; 0.2508 0.8758 0.4717; 0.7508 0.8768 0.4689; 0.4972 0.3758 0.4417; 0.0041 0.3766 0.4414; 0.0121 0.8772 0.3820; 0.4899 0.8759 0.3819; 0.7503 0.3736 0.3560; 0.2495 0.3774 0.3513; 0.7523 0.8625 0.3003; 0.2515 0.8808 0.2865; 0.5031 0.3663 0.2654"}}, "run_times": ["a crystal's r²SCAN+rVV10 relaxation in VASP, with steps from PET-MAD (4 atoms): 283 s on 8 vCPUs (AMD EPYC).", "a search of the faces with the learned potential PET-MAD, 7 runs (24 to 50 atoms): 87 to 250 s each on 16 vCPUs (AMD EPYC, Intel Xeon).", "a film's r²SCAN+rVV10 relaxation in VASP, with steps from PET-MAD, 2 runs (24 atoms): 346 to 435 s each on 16 vCPUs (Intel Xeon).", "a film's r²SCAN+rVV10 relaxation in VASP, with steps from PET-MAD (50 atoms): 1,131 s on 32 vCPUs (Intel Xeon).", "relaxations with the learned potential PET-MAD, 3 runs (24 to 50 atoms): 14 to 31 s each on 8 vCPUs (AMD EPYC, Intel Xeon).", "a film's single points in VASP, in r²SCAN+rVV10, r²SCAN, PBEsol and the LDA, with Bader's charges by critic2 (50 atoms): 1,175 s on 32 vCPUs (AMD EPYC).", "a film's one-shot HSE06 single point in VASP, after one in r²SCAN+rVV10 (50 atoms): 1,283 s on 32 vCPUs (Intel Xeon).", "a crystal's single points in VASP, in r²SCAN+rVV10, r²SCAN, PBEsol and the LDA, with Bader's charges by critic2, 3 runs (4 to 8 atoms): 141 to 281 s each on 8 vCPUs (AMD EPYC, Intel Xeon).", "a crystal's one-shot HSE06 single point in VASP, after one in r²SCAN+rVV10 (8 atoms): 327 s on 16 vCPUs (AMD EPYC).", "a crystal's one-shot HSE06 single point in VASP, after one in r²SCAN+rVV10, 2 runs (4 atoms): 348 to 370 s each on 8 vCPUs (AMD EPYC).", "a film's single points in VASP, in r²SCAN+rVV10, r²SCAN, PBEsol and the LDA, with Bader's charges by critic2 (24 atoms): 473 s on 16 vCPUs (AMD EPYC).", "a film's r²SCAN+rVV10 single point in VASP, as a triplet (24 atoms): 485 s on 16 vCPUs (Intel Xeon).", "a film's one-shot HSE06 single point in VASP, after one in r²SCAN+rVV10 (24 atoms): 803 s on 16 vCPUs (AMD EPYC).", "a molecule's r²SCAN+rVV10 relaxation in VASP, and its single points in the other functionals, 2 runs (2 to 3 atoms): 457 to 496 s each on 16 vCPUs (AMD EPYC)."]}